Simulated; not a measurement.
{"formula": "Pb3O2(SO4)", "space_group": "Cmcm", "property": "infrared spectrum", "method": {"name": "r²SCAN+rVV10, from the harmonic vibrations at Γ and the Born charges, with the response to a field in r²SCAN", "program": "dft", "known_error": "In our tests of r²SCAN on 200 measured infrared and Raman lines of 41 crystals, half of the frequencies were within 1.6% and nine in ten within 7%, soft ones worst, but no intensity was compared with a measurement."}, "notes": ["By symmetry, the optical modes are 9Ag + 9B1g + 5B2g + 7B3g, seen in Raman spectra alone; 7B1u + 9B2u + 7B3u, seen in infrared spectra alone; and 4Au, seen in neither.", "Only a few kinds of bond are examined in naming a mode's motion, so it may also stretch others.", "The lines are at their harmonic, transverse frequencies, and a negative one is imaginary. Stability away from Γ wasn't calculated. Intensities are areas, averaged over directions and for a mole of the formula as it's written. A relative one has the largest as 100, and is null where symmetry forbids the line. Brackets give the direction of the field that is absorbed. Only the main shares of the kinetic energy are given.", "The values leave out spin–orbit coupling.", "The remaining notes are on the crystal's structure and ground state.", "The gap in r²SCAN+rVV10 is typically 20 to 30% too narrow, by our tests.", "With spin–orbit coupling a gap in r²SCAN+rVV10 is usually too narrow, so it needn't be nearer the real one than the gap without."], "caution": "Some of these results are doubtful; see the notes after them.", "structure": {"cell": {"a": 10.247, "b": 11.634, "c": 5.872}, "sites": [["Pb", "4c", 0, 0.1067, 0.25], ["Pb", "8g", 0.2439, 0.3949, 0.25], ["S", "4c", 0, 0.6363, 0.25], ["O", "8e", 0.1418, 0, 0], ["O", "8f", 0, 0.2922, 0.5434], ["O", "8g", 0.1197, 0.5635, 0.25]], "relaxed_in": "r²SCAN+rVV10", "starting_structure": "a calculated one from the Materials Project"}, "values": {"infrared_active_lines": 23, "strongest_line_cm-1": null, "as_calculated_for_the_unstable_structure": {"strongest_line_cm-1": 1074, "its_intensity_km_per_mol": 1793, "total_intensity_km_per_mol": 8120, "highest_polar_longitudinal_frequency_cm-1": 1167, "lines": [{"frequency_cm-1": -105, "symmetry": "B1u (∥ c)", "relative_intensity": 0, "raman_active": false, "kinetic_energy": "O 99%", "motion": "turns SO₄ groups"}, {"frequency_cm-1": -91, "symmetry": "B2g", "relative_intensity": null, "raman_active": true, "kinetic_energy": "O 96%", "motion": "turns SO₄ groups"}, {"frequency_cm-1": -87, "symmetry": "B3g", "relative_intensity": null, "raman_active": true, "kinetic_energy": "O 95%", "motion": "turns SO₄ groups"}, {"frequency_cm-1": -40, "symmetry": "B1g", "relative_intensity": null, "raman_active": true, "kinetic_energy": "O 73%, Pb 26%", "motion": "turns SO₄ groups"}, {"frequency_cm-1": 15, "symmetry": "B1g", "relative_intensity": null, "raman_active": true, "kinetic_energy": "Pb 81%, O 16%"}, {"frequency_cm-1": 17, "symmetry": "Au", "relative_intensity": null, "raman_active": false, "kinetic_energy": "O 81%, Pb 19%", "motion": "turns SO₄ groups"}, {"frequency_cm-1": 26, "symmetry": "B3u (∥ a)", "relative_intensity": 0, "raman_active": false, "kinetic_energy": "O 57%, Pb 43%", "motion": "turns SO₄ groups"}, {"frequency_cm-1": 31, "symmetry": "B2g", "relative_intensity": null, "raman_active": true, "kinetic_energy": "Pb 92%"}, {"frequency_cm-1": 34, "symmetry": "B1u (∥ c)", "relative_intensity": 7, "raman_active": false, "kinetic_energy": "O 44%, Pb 40%, S 16%"}, {"frequency_cm-1": 50, "symmetry": "B2u (∥ b)", "relative_intensity": 0, "raman_active": false, "kinetic_energy": "Pb 93%"}, {"frequency_cm-1": 61, "symmetry": "Ag", "relative_intensity": null, "raman_active": true, "kinetic_energy": "Pb 81%"}, {"frequency_cm-1": 63, "symmetry": "B3g", "relative_intensity": null, "raman_active": true, "kinetic_energy": "Pb 82%"}, {"frequency_cm-1": 69, "symmetry": "B1g", "relative_intensity": null, "raman_active": true, "kinetic_energy": "Pb 75%, O 20%"}, {"frequency_cm-1": 78, "symmetry": "B1u (∥ c)", "relative_intensity": 7, "raman_active": false, "kinetic_energy": "Pb 72%, O 21%"}, {"frequency_cm-1": 84, "symmetry": "B3u (∥ a)", "relative_intensity": 7, "raman_active": false, "kinetic_energy": "O 49%, Pb 37%"}, {"frequency_cm-1": 88, "symmetry": "Ag", "relative_intensity": null, "raman_active": true, "kinetic_energy": "Pb 90%"}, {"frequency_cm-1": 92, "symmetry": "B1g", "relative_intensity": null, "raman_active": true, "kinetic_energy": "Pb 82%"}, {"frequency_cm-1": 109, "symmetry": "B3g", "relative_intensity": null, "raman_active": true, "kinetic_energy": "O 53%, Pb 27%, S 20%", "motion": "shifts SO₄ groups"}, {"frequency_cm-1": 110, "symmetry": "Au", "relative_intensity": null, "raman_active": false, "kinetic_energy": "Pb 80%, O 20%"}, {"frequency_cm-1": 112, "symmetry": "B2u (∥ b)", "relative_intensity": 0, "raman_active": false, "kinetic_energy": "Pb 96%"}, {"frequency_cm-1": 119, "symmetry": "B1g", "relative_intensity": null, "raman_active": true, "kinetic_energy": "O 61%, Pb 25%"}, {"frequency_cm-1": 129, "symmetry": "B3g", "relative_intensity": null, "raman_active": true, "kinetic_energy": "Pb 88%"}, {"frequency_cm-1": 130, "symmetry": "B3u (∥ a)", "relative_intensity": 12, "raman_active": false, "kinetic_energy": "O 50%, Pb 41%"}, {"frequency_cm-1": 135, "symmetry": "Ag", "relative_intensity": null, "raman_active": true, "kinetic_energy": "Pb 77%, O 16%"}, {"frequency_cm-1": 145, "symmetry": "B3u (∥ a)", "relative_intensity": 0, "raman_active": false, "kinetic_energy": "Pb 92%"}, {"frequency_cm-1": 149, "symmetry": "B2u (∥ b)", "relative_intensity": 12, "raman_active": false, "kinetic_energy": "O 56%, S 23%, Pb 21%", "motion": "shifts SO₄ groups"}, {"frequency_cm-1": 157, "symmetry": "Ag", "relative_intensity": null, "raman_active": true, "kinetic_energy": "Pb 48%, O 38%"}, {"frequency_cm-1": 219, "symmetry": "B1u (∥ c)", "relative_intensity": 11, "raman_active": false, "kinetic_energy": "O 98%", "motion": "stretches Pb–O"}, {"frequency_cm-1": 281, "symmetry": "B1g", "relative_intensity": null, "raman_active": true, "kinetic_energy": "O 92%", "motion": "stretches Pb–O"}, {"frequency_cm-1": 297, "symmetry": "B2g", "relative_intensity": null, "raman_active": true, "kinetic_energy": "O 99%", "motion": "stretches Pb–O"}, {"frequency_cm-1": 310, "symmetry": "Au", "relative_intensity": null, "raman_active": false, "kinetic_energy": "O 99%", "motion": "stretches Pb–O"}, {"frequency_cm-1": 336, "symmetry": "B2g", "relative_intensity": null, "raman_active": true, "kinetic_energy": "O 97%", "motion": "stretches Pb–O"}, {"frequency_cm-1": 345, "symmetry": "B1u (∥ c)", "relative_intensity": 65, "raman_active": false, "kinetic_energy": "O 96%", "motion": "stretches Pb–O"}, {"frequency_cm-1": 356, "symmetry": "B3u (∥ a)", "relative_intensity": 43, "raman_active": false, "kinetic_energy": "O 94%", "motion": "stretches Pb–O"}, {"frequency_cm-1": 360, "symmetry": "B3g", "relative_intensity": null, "raman_active": true, "kinetic_energy": "O 99%", "motion": "stretches Pb–O"}, {"frequency_cm-1": 389, "symmetry": "B2u (∥ b)", "relative_intensity": 18, "raman_active": false, "kinetic_energy": "O 97%", "motion": "stretches Pb–O"}, {"frequency_cm-1": 410, "symmetry": "Ag", "relative_intensity": null, "raman_active": true, "kinetic_energy": "O 99%", "motion": "bends SO₄ groups"}, {"frequency_cm-1": 410, "symmetry": "B2g", "relative_intensity": null, "raman_active": true, "kinetic_energy": "O 100%", "motion": "bends SO₄ groups"}, {"frequency_cm-1": 416, "symmetry": "Au", "relative_intensity": null, "raman_active": false, "kinetic_energy": "O 100%", "motion": "bends SO₄ groups"}, {"frequency_cm-1": 430, "symmetry": "B2u (∥ b)", "relative_intensity": 5, "raman_active": false, "kinetic_energy": "O 98%", "motion": "bends SO₄ groups"}, {"frequency_cm-1": 440, "symmetry": "Ag", "relative_intensity": null, "raman_active": true, "kinetic_energy": "O 97%", "motion": "stretches Pb–O"}, {"frequency_cm-1": 481, "symmetry": "B1g", "relative_intensity": null, "raman_active": true, "kinetic_energy": "O 96%", "motion": "stretches Pb–O"}, {"frequency_cm-1": 493, "symmetry": "B2u (∥ b)", "relative_intensity": 4, "raman_active": false, "kinetic_energy": "O 98%", "motion": "stretches Pb–O"}, {"frequency_cm-1": 570, "symmetry": "B1u (∥ c)", "relative_intensity": 5, "raman_active": false, "kinetic_energy": "O 74%, S 26%", "motion": "bends SO₄ groups"}, {"frequency_cm-1": 578, "symmetry": "B3g", "relative_intensity": null, "raman_active": true, "kinetic_energy": "O 75%, S 25%", "motion": "bends SO₄ groups"}, {"frequency_cm-1": 581, "symmetry": "B2u (∥ b)", "relative_intensity": 2, "raman_active": false, "kinetic_energy": "O 74%, S 26%", "motion": "bends SO₄ groups"}, {"frequency_cm-1": 589, "symmetry": "Ag", "relative_intensity": null, "raman_active": true, "kinetic_energy": "O 75%, S 25%", "motion": "bends SO₄ groups"}, {"frequency_cm-1": 621, "symmetry": "B3u (∥ a)", "relative_intensity": 5, "raman_active": false, "kinetic_energy": "O 70%, S 29%", "motion": "bends SO₄ groups"}, {"frequency_cm-1": 623, "symmetry": "B1g", "relative_intensity": null, "raman_active": true, "kinetic_energy": "O 69%, S 31%", "motion": "bends SO₄ groups"}, {"frequency_cm-1": 998, "symmetry": "B2u (∥ b)", "relative_intensity": 7, "raman_active": false, "kinetic_energy": "O 99%", "motion": "stretches S–O symmetrically"}, {"frequency_cm-1": 999, "symmetry": "Ag", "relative_intensity": null, "raman_active": true, "kinetic_energy": "O 98%", "motion": "stretches S–O symmetrically"}, {"frequency_cm-1": 1036, "symmetry": "B1g", "relative_intensity": null, "raman_active": true, "kinetic_energy": "O 60%, S 40%", "motion": "stretches S–O antisymmetrically"}, {"frequency_cm-1": 1074, "symmetry": "B3u (∥ a)", "relative_intensity": 100, "raman_active": false, "kinetic_energy": "O 59%, S 41%", "motion": "stretches S–O antisymmetrically"}, {"frequency_cm-1": 1090, "symmetry": "B2u (∥ b)", "relative_intensity": 75, "raman_active": false, "kinetic_energy": "O 57%, S 43%", "motion": "stretches S–O antisymmetrically"}, {"frequency_cm-1": 1096, "symmetry": "Ag", "relative_intensity": null, "raman_active": true, "kinetic_energy": "O 57%, S 43%", "motion": "stretches S–O antisymmetrically"}, {"frequency_cm-1": 1128, "symmetry": "B1u (∥ c)", "relative_intensity": 64, "raman_active": false, "kinetic_energy": "O 56%, S 44%", "motion": "stretches S–O antisymmetrically"}, {"frequency_cm-1": 1129, "symmetry": "B3g", "relative_intensity": null, "raman_active": true, "kinetic_energy": "O 56%, S 44%", "motion": "stretches S–O antisymmetrically"}]}}, "ground_state": {"method": "r²SCAN+rVV10", "program": "dft", "energy_above_hull_meV_per_atom": 49, "magnetic_order": "none"}, "notes_on_the_results": {"notes": ["No line or strength counts as a value, since the structure is unstable.", "The Born charges, as means over directions and each element's atoms, are 2.83 for Pb, 4.34 for S and −2.14 for O. A line's dipole needn't follow from the mean Born charges, since their principal values run from 2.27 to 3.54 for Pb and from −3.86 to −1.01 for O.", "An imaginary frequency means that in r²SCAN+rVV10 the crystal would distort along that vibration. Moving the atoms along the vibration at 105i cm⁻¹ would lower the space group to Cmc2_1.", "The remaining notes are on the crystal's structure and ground state.", "Another structure of this formula, a measured one (COD 8103588) in space group P2_1/m, lies 44 meV per atom below the crystal."]}, "run_times": {"this_property": ["r²SCAN+rVV10 finite-difference Γ-point phonons with their ground state (20 atoms, 32 k-points): 2.9 min on 16 vCPUs (Intel Xeon).", "r²SCAN DFPT permittivity and Born charges with their ground state (20 atoms, 32 k-points, further k-points of its own for the field's response): 20 s on 16 vCPUs (Intel Xeon).", "Together these used 52 vCPU-minutes."]}}